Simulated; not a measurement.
{"what": "The passage of one Fe atom through monolayer 1H-WS₂ with two S vacancies, one in each face and as close as they can be.", "series": ["Metals through monolayer 1H-WS₂ with two S vacancies, one in each face and as close as they can be (the metal changes)", "Fe through openings in monolayer 1H-WS₂ (the opening changes)", "Fe through sheets with two chalcogen vacancies, one in each face and as close as they can be (the sheet changes)"], "method": "Plane-wave PAW DFT in our DFT code, with a smooth cutoff about 510 eV, Gaussian smearing of 0.01 eV, a dipole correction and a search for lower electronic states at each minimum and top. Structures, and every value that names no other method, are from r²SCAN+rVV10 on Γ alone, at its own lattice constant. The values of HSE06+rVV10, rev-vdW-DF2, RPBE are single points at those structures, and not their own minima or saddles. HSE06's rVV10 has our DFT code's own fitted damping. RPBE has no dispersion. Each value under energies includes the change that r²SCAN+rVV10 gave on a Γ-centred 3×3 k-mesh. The periodic cell is neutral, with one guest, and the sheet free-standing, with no substrate, metal film or field. Energies are static, with no zero-point or thermal terms, and with collinear spin and no spin–orbit coupling.", "search": "The learned potential PET-MAD-S 1.6 proposed the structures: it dropped the atom on up to ten spots of each face (or of one, where they're alike) and put it at 16 random places in the sheet, all within 2.4 Å of the defect's middle, and relaxed 13 ways through, of which 1 had its minima relaxed in DFT. The minima and tops given here were then relaxed in r²SCAN+rVV10, with every atom free and the cell fixed, the tops by a climbing elastic band. The atom was also dropped into the widest channel in r²SCAN+rVV10 itself. The path is the lowest over all those hops, which may be joined through copies by symmetry. Hops that looked far lower than the highest weren't climbed. No path was tried on which the atom stays behind in place of one of the sheet's, so a lower route may exist.", "lab_check": "The barriers are unchecked, as we found no measured one for a metal's passage through a known opening. Against related measurements, mostly on supported sheets or bulk crystals, r²SCAN+rVV10 missed two of our marks. Taking a top under the free atom's energy plus 0.3 eV as passable, it gave 4 of 5 reported outcomes (3 of them inferred with DFT's help), but not the only one that was blocked, Au at bilayer silica. For K on graphene it gave a binding 46% (0.46 eV) stronger, and a height just over 7% lower, than those on graphite, against marks of 25% and 7%. It met our marks on 6 bond lengths in graphene's holes (1.2% off on average; 4 are EXAFS fits of N-doped carbon powders) and on adatoms' sites and magnetism (5 of 6 right, but not Co's site).", "known_errors": "The search can miss a lower path or minimum. A second one, with other random starts and twice the effort, moved 5 of 58 random cases' barriers by over 0.1 eV: one down by 0.4 eV (53%), and four up by 8 to 14%. Another learned potential led DFT to a barrier over 0.1 eV lower in 2 of 27 (by 4 to 5%), and to such a deeper minimum in 1 of 28 (by 7% of its binding). Cells about twice as large moved 10 barriers by 0.05 eV on average (1.5% of their mean, but 45% of the smallest), and their binding energies by up to 7%, though the cases that depend most on the k-mesh weren't among them. In 4 cases VASP, on the same structures, differed by up to 0.02 eV in the barrier (at most 8%) and up to 0.13 eV in the binding energy (29% of that one).", "definitions": "A minimum counts if the guest has pulled none of the sheet's atoms from its place and lies within 3.2 Å of the defect's axis, or else only where no other was found. A landing is the lowest such one that an atom dropped from that side relaxed into, which can lie within the sheet, or at which the proposed paths stopped at over 2.1 Å from the middle on that side, if the way from there has the same top. A barrier is the path's top over that landing, so it leaves out the energy to get away again afterwards. The binding energy is the free atom's and the empty sheet's, less that of the deepest minimum that counts, which needn't lie on the path. A height is over the sheet's middle plane, as that lies about the atom. The solid metal is bcc Fe.", "empty_sheet": {"cell": "W27S52", "unstrained_lattice_constant_A": 3.17, "faces_are_alike": true, "widest_straight_channel_radius_to_the_nuclei_A": 1.73, "cell_moment_muB": {"r²SCAN+rVV10": 0.0, "HSE06+rVV10": 0.0, "rev-vdW-DF2": 0.0, "RPBE": 0.0}, "highest_filled_and_lowest_empty_level_from_the_upper_vacuum_eV": {"r²SCAN+rVV10": [-5.91, -4.51], "HSE06+rVV10": [-6.19, -4.34]}, "about": "This is the lowest form that was found from starts near the plain cut. One whose atoms have hopped to other sites could be lower.", "largest_move_as_the_opening_relaxed_A": 0.19}, "free_atom_moment_muB": {"r²SCAN+rVV10": 4.0, "HSE06+rVV10": 4.0, "rev-vdW-DF2": 4.0, "RPBE": 4.0}, "energies": {"barrier_from_above_eV": {"r²SCAN+rVV10": 3.14, "HSE06+rVV10": 3.87, "rev-vdW-DF2": 2.76, "RPBE": 3.24}, "binding_energy_eV": {"r²SCAN+rVV10": 3.43, "HSE06+rVV10": 2.84, "rev-vdW-DF2": 3.52, "RPBE": 2.79}, "top_over_the_free_atom_eV": {"r²SCAN+rVV10": -0.28, "HSE06+rVV10": 1.03, "rev-vdW-DF2": -0.76, "RPBE": 0.45}, "deepest_minimum_over_the_solid_metal_eV": {"r²SCAN+rVV10": 1.46}, "top_over_the_solid_metal_eV": {"r²SCAN+rVV10": 4.6}, "deepest_minimum_over_an_adatom_on_the_perfect_sheet_eV": {"r²SCAN+rVV10": -1.78, "HSE06+rVV10": -2.22, "rev-vdW-DF2": -1.57, "RPBE": -1.58}, "top_over_an_adatom_on_the_perfect_sheet_eV": {"r²SCAN+rVV10": 1.37, "HSE06+rVV10": 1.66, "rev-vdW-DF2": 1.19, "RPBE": 1.66}}, "agreement": {"barrier_from_above": "The 4 functionals span 1.11 eV (35% of r²SCAN+rVV10's value), and agree on the sign.", "binding_energy": "The 4 functionals span 0.73 eV (21% of r²SCAN+rVV10's value), and agree on the sign.", "top_over_the_free_atom": "The 4 functionals span 1.79 eV (639% of r²SCAN+rVV10's value), and differ in sign."}, "rates": {"about": "log₁₀ of the passages a second of an atom at the upper landing, by Arrhenius's law with an assumed, and not calculated, attempt frequency of 10¹³ per second. It leaves out getting away on the far side, and the atom's leaving by easier ways.", "at_100_C": {"r²SCAN+rVV10": -29.4, "HSE06+rVV10": -39.3, "rev-vdW-DF2": -24.3, "RPBE": -30.8, "spread_in_decades": 15.0}, "at_400_C": {"r²SCAN+rVV10": -10.5, "HSE06+rVV10": -16.0, "rev-vdW-DF2": -7.7, "RPBE": -11.3, "spread_in_decades": 8.3}}, "landing_from_above": {"height_A": 1.86, "nearest_neighbours_A": {"W": [2.5, 2.53, 2.54]}, "guest_hirshfeld_moment_muB": 2.68, "guest_bader_charge_e": 0.34, "largest_move_of_a_sheet_atom_A": 0.08, "cell_moment_muB": {"r²SCAN+rVV10": 2.0, "HSE06+rVV10": 4.0, "rev-vdW-DF2": 2.0, "RPBE": 2.0}, "highest_filled_and_lowest_empty_level_from_the_upper_vacuum_eV": {"r²SCAN+rVV10": [-4.74, -4.25], "HSE06+rVV10": [-4.85, -4.12]}}, "top_of_the_path": {"height_A": 0.0, "nearest_neighbours_A": {"W": [2.13, 2.18, 2.19]}, "guest_hirshfeld_moment_muB": 1.69, "guest_bader_charge_e": -0.31, "sheet_bonds_opened": ["W–W from 2.84 to 3.81 Å", "W–W from 2.84 to 3.60 Å", "W–W from 2.84 to 3.83 Å"], "largest_move_of_a_sheet_atom_A": 0.63, "cell_moment_muB": {"r²SCAN+rVV10": 2.0, "HSE06+rVV10": 2.0, "rev-vdW-DF2": 2.0, "RPBE": 2.0}, "highest_filled_and_lowest_empty_level_from_the_upper_vacuum_eV": {"r²SCAN+rVV10": [-5.55, -5.1], "HSE06+rVV10": [-5.86, -4.93]}, "energy_of_bending_the_sheet_alone_eV": 3.88}, "path": {"about": "From above to below, in r²SCAN+rVV10, without the finer mesh. Energies count from the landing from above, and the images' include the smearing's entropy.", "steps": [{"minimum_eV": 0.0, "height_A": 1.86, "nearest_neighbours_A": {"W": [2.5, 2.53, 2.54]}}, {"hop": "climbed", "top_eV": 3.09, "images_height_A": [1.86, 1.44, 0.74, 0.0, -0.78, -1.42, -1.86], "images_eV": [0.0, 0.78, 2.46, 3.09, 2.45, 0.83, 0.0], "images_cell_moment_muB": [2.0, 2.0, 0.0, 2.0, 0.0, 2.0, 2.0]}, {"minimum_eV": 0.0, "height_A": -1.86, "nearest_neighbours_A": {"W": [2.5, 2.53, 2.54]}}], "crosses_this_far_from_the_axis_A": 0.1}, "structures": {"about": "Cartesian positions in Å, from r²SCAN+rVV10, of the guest and of 24 of the sheet's atoms about its way.", "cell": [[14.265, 8.236, 0.0], [-14.265, 8.236, 0.0], [0.0, 0.0, 17.0]], "empty": ["W 3.12 -1.80 0.00", "W 1.42 0.82 0.00", "S 3.05 0.02 1.56", "S 3.05 0.02 -1.56", "W 4.71 0.92 0.00", "W -1.42 0.82 0.00", "W -3.15 3.62 0.00", "S -1.54 2.64 1.56", "S -1.54 2.64 -1.56", "W 0.00 3.60 0.00", "S 1.54 2.64 1.56", "S 1.54 2.64 -1.56", "W 3.15 3.62 0.00", "W -1.56 -4.54 0.00", "W -3.12 -1.80 0.00", "S -1.51 -2.65 1.56", "S -1.51 -2.65 -1.56", "W 1.56 -4.54 0.00", "W 0.00 -1.64 0.00", "S 1.51 -2.65 1.56", "S 1.51 -2.65 -1.56", "W -4.71 0.92 0.00", "S -3.05 0.02 1.56", "S -3.05 0.02 -1.56"], "landing_from_above": ["Fe 0.01 0.00 1.86", "W 3.14 -1.82 0.00", "W 1.46 0.84 0.01", "S 3.07 0.00 1.57", "S 3.08 -0.01 -1.56", "W 4.72 0.91 0.00", "W -1.47 0.87 0.00", "W -3.15 3.63 0.00", "S -1.55 2.67 1.57", "S -1.54 2.68 -1.58", "W -0.01 3.63 0.00", "S 1.54 2.66 1.56", "S 1.54 2.67 -1.56", "W 3.15 3.63 0.00", "W -1.57 -4.55 0.00", "W -3.13 -1.80 0.00", "S -1.52 -2.67 1.56", "S -1.54 -2.67 -1.56", "W 1.57 -4.55 0.00", "W 0.02 -1.71 0.00", "S 1.54 -2.68 1.57", "S 1.55 -2.68 -1.58", "W -4.72 0.92 0.00", "S -3.08 0.02 1.56", "S -3.09 0.00 -1.56"], "top_of_the_path": ["Fe -0.12 0.06 0.00", "W 3.17 -1.83 0.00", "W 1.85 1.00 0.00", "S 3.23 -0.02 1.60", "S 3.23 -0.02 -1.60", "W 4.83 0.90 0.00", "W -1.96 1.14 0.00", "W -3.21 3.76 0.00", "S -1.64 2.83 1.61", "S -1.64 2.83 -1.61", "W -0.01 3.60 0.00", "S 1.60 2.74 1.59", "S 1.60 2.74 -1.59", "W 3.18 3.68 0.00", "W -1.60 -4.60 0.00", "W -3.12 -1.79 0.00", "S -1.58 -2.76 1.59", "S -1.58 -2.76 -1.59", "W 1.63 -4.64 0.00", "W 0.06 -2.12 0.00", "S 1.64 -2.80 1.61", "S 1.64 -2.80 -1.61", "W -4.85 0.90 0.00", "S -3.26 0.01 1.61", "S -3.26 0.01 -1.61"]}, "run_times": ["relaxation with r²SCAN+rVV10 in our DFT code (3 atoms): 5 s on 8 vCPUs (AMD EPYC).", "starting structures, relaxed by the learned potential PET-MAD-S 1.6 (79 atoms): 45 s on 4 vCPUs (AMD EPYC).", "r²SCAN+rVV10 relaxations in our DFT code, with searches for lower electronic states, 18 runs (79 to 80 atoms): 65 to 1,262 s each on 16 vCPUs (AMD EPYC, Intel Xeon).", "a search for resting places and paths, by the learned potential PET-MAD-S 1.6 (80 atoms): 1,141 s on 8 vCPUs (AMD EPYC).", "r²SCAN+rVV10 climbing elastic band in our DFT code, with a search for lower electronic states at its top (80 atoms): 1,970 s on 16 vCPUs (AMD EPYC).", "single points in our DFT code, with searches for lower electronic states, by r²SCAN+rVV10, rev-vdW-DF2, RPBE, 4 runs (1 to 80 atoms): 396 to 1,149 s each on 16 vCPUs (AMD EPYC).", "HSE06+rVV10 single point in our DFT code, started from r²SCAN+rVV10's, with searches for lower electronic states, 4 runs (1 to 80 atoms): 28 to 72 s each on one H200.", "single points in our DFT code, with searches for lower electronic states, by r²SCAN+rVV10 (79 atoms): 406 s on 16 vCPUs (Intel Xeon).", "r²SCAN+rVV10 relaxation of the solid metal in our DFT code (1 atoms): 9 s on 8 vCPUs (AMD EPYC)."]}